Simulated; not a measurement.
{"material": "amorphous Al₅₇Ca₄₃ oxynitride with 13% N", "family": "silicate glasses and oxynitrides", "design": {"base": "Al", "second": "Ca", "second_percent": 43, "third": null, "third_percent": 0, "fourth": null, "fourth_percent": 0, "nitrogen": 13}, "nominal_atomic_percent": {"Al": 25.83, "Ca": 19.49, "N": 7.11, "O": 47.57}, "method": "One cell of this glass, which learned potentials quenched from the melt and DFT then relaxed. One cell's values scatter about the glass's. Springs kept the hot anions from pairing. So fast a quench leaves more disorder than a real glass has, and the composition may really crystallise or unmix. VASP then calculated the cells in r²SCAN+rVV10 at one k-point, without spin. A cell counts as relaxed if no force is over 0.15 eV/Å. A learned potential proposes how the ions follow a strain or a field, and directions in which it slides are pinned. That can leave one cell's modulus a fifth too high. The moduli are Voigt's averages, an upper bound. Neighbours are counted within 1.32 times the cation's usual distance to its three nearest anions, and their means are over the cations. The mean bond length averages each kind of bond's median. The formation energy is from the elements' crystals and molecules, whose runs had their own cutoff and k-meshes, with no correction. The electrons' responses are plain r²SCAN's. The spectrum is of independent electrons on a finer mesh, with the empty bands raised by HSE06's shift. Tauc's line is fitted where α is 30,000 to 200,000 per cm, and no gap is given where it ends well below the cells' lowest transitions. The index is at 633 nm, from ε∞ in a finite field, with that spectrum's dispersion.", "check_against_measurements": {"summary": "Against measurements on dense films and bulk glasses of oxides and oxynitrides, this method's mean error, and its root-mean-square error in a change, were: density 1% low and 5% (45 cases); Young's modulus 18% low and 21% (29 cases); index 1% high and 3% (34 cases); dielectric constant κ 3% low and 37% (76 cases); Tauc gap 13% low and 23% (31 cases, and 1 with no value). Over amorphous materials of all sorts, they were 1% high and 2% for 50 bond lengths, and 1% high and 13% for 53 coordination numbers. No formation energy or thermal conductivity was compared.", "properties": {"density": {"bar": "met", "least_change_taken_as_resolved": "12%"}, "Young's modulus": {"bar": "missed, with an error in a change of 21% (23% among films), against a bar of 11% and 64% for predicting no change", "least_change_taken_as_resolved": "26%"}, "refractive index": {"bar": "missed, with an error in a change of 4.1% among films, against a bar of 3.5% and 19% for predicting no change", "least_change_taken_as_resolved": "7%"}, "dielectric constant κ": {"bar": "missed, with an error in a change of 37% (45% among films), against a bar of 15% and 90% for predicting no change", "least_change_taken_as_resolved": "45%"}, "Tauc gap": {"bar": "missed, with an error in a change of 23%, against a bar of 9% and 39% for predicting no change", "least_change_taken_as_resolved": "26%"}, "mean bond length": {"bar": "missed, with an error in a change of 2.7% among films, against a bar of 2% and 22% for predicting no change", "least_change_taken_as_resolved": "4%"}, "mean coordination number": {"bar": "missed, with an error in a change of 13% (15% among films), against a bar of 10% and 69% for predicting no change", "least_change_taken_as_resolved": "17%"}}}, "atoms_in_the_cell": {"Al": 25, "Ca": 19, "N": 7, "O": 46}, "density_g_per_cm3": 3.007, "youngs_modulus_gpa": 115.145, "mean_coordination": 5.023, "mean_bond_length_angstrom": 2.132, "formation_energy_ev_per_atom": -2.993, "static_dielectric_constant": 11.146, "refractive_index": 1.781, "tauc_gap_ev": 4.569, "bulk_modulus_gpa": 94.37, "shear_modulus_gpa": 44.401, "electronic_dielectric_constant": 3.093, "hse06_gap_between_levels_at_gamma_ev": 3.934, "failures": [], "structure_from_the_learned_potential": {"cubic_cell_side_angstrom": 10.793, "positions_angstrom": {"Al": [[1.321, 5.569, 2.365], [1.456, 7.39, 4.554], [9.425, 5.761, 4.698], [9.995, 0.739, 7.707], [4.061, 5.081, 4.263], [6.928, 4.888, 2.609], [6.098, 9.596, 2.346], [4.577, 10.376, 7.462], [2.912, 7.294, 6.616], [7.395, 10.483, 8.329], [0.323, 1.104, 4.895], [5.311, 1.874, 2.324], [0.184, 0.52, 0.203], [8.409, 4.812, 9.925], [5.052, 7.803, 7.926], [4.898, 3.814, 0.678], [9.302, 10.618, 2.725], [5.038, 2.324, 5.5], [6.205, 6.794, 0.231], [1.253, 9.831, 2.799], [9.483, 9.076, 9.641], [10.217, 4.075, 7.547], [0.382, 3.708, 0.233], [1.078, 8.385, 0.392], [5.031, 1.943, 8.726]], "Ca": [[3.983, 7.31, 2.453], [0.632, 6.538, 8.417], [2.287, 3.154, 8.805], [9.926, 8.973, 5.988], [5.598, 9.748, 10.265], [6.359, 7.354, 4.916], [7.6, 2.638, 7.159], [8.258, 6.651, 7.576], [9.639, 3.051, 2.999], [2.472, 2.626, 3.23], [3.664, 10.22, 4.667], [1.754, 9.691, 8.027], [1.486, 4.589, 5.397], [7.227, 0.37, 4.979], [7.799, 2.063, 0.01], [5.498, 4.948, 8.419], [3.106, 0.88, 0.259], [3.088, 6.374, 10.156], [9.165, 7.442, 2.246]], "N": [[6.407, 3.276, 1.719], [8.459, 0.11, 6.975], [1.425, 10.135, 0.994], [0.281, 6.177, 3.794], [3.779, 0.544, 8.838], [1.145, 7.71, 6.316], [3.783, 8.843, 6.918]], "O": [[3.52, 6.263, 7.907], [5.032, 0.571, 6.121], [3.193, 6.475, 5.024], [9.838, 2.444, 7.957], [1.451, 4.752, 10.128], [1.74, 8.128, 9.601], [4.562, 1.467, 3.836], [7.328, 6.266, 1.573], [6.099, 6.711, 7.015], [9.502, 0.887, 4.12], [6.028, 9.431, 7.979], [7.375, 6.247, 9.769], [9.426, 4.765, 6.145], [8.468, 4.891, 3.5], [4.85, 5.575, 0.585], [9.718, 8.221, 8.153], [3.733, 3.604, 5.092], [0.466, 0.314, 6.501], [7.909, 9.774, 9.87], [9.597, 0.841, 1.294], [4.468, 3.263, 9.815], [0.577, 2.787, 4.595], [10.488, 10.676, 9.333], [1.114, 4.349, 7.439], [7.309, 3.672, 9.186], [6.754, 2.483, 5.099], [5.519, 0.282, 1.474], [8.599, 7.279, 5.136], [9.384, 3.812, 0.268], [5.176, 2.942, 7.276], [0.71, 3.962, 1.94], [5.093, 7.573, 9.674], [9.628, 5.226, 8.733], [6.553, 1.095, 9.055], [10.396, 9.297, 3.136], [2.282, 8.597, 3.539], [5.604, 5.604, 3.672], [2.931, 5.074, 2.919], [3.859, 2.579, 1.483], [5.737, 8.32, 1.203], [1.749, 6.985, 1.318], [1.607, 0.428, 3.837], [10.096, 8.269, 0.283], [1.028, 2.043, 10.618], [7.736, 9.878, 2.859], [5.281, 9.001, 3.765]]}}, "structure_relaxed_by_dft": {"cubic_cell_side_angstrom": 10.782, "positions_angstrom": {"Al": [[1.321, 5.557, 2.347], [1.444, 7.399, 4.531], [9.422, 5.765, 4.683], [9.983, 0.727, 7.703], [4.059, 5.07, 4.264], [6.919, 4.89, 2.607], [6.09, 9.589, 2.344], [4.568, 10.363, 7.454], [2.905, 7.28, 6.598], [7.385, 10.46, 8.32], [0.318, 1.107, 4.896], [5.309, 1.877, 2.326], [0.184, 0.515, 0.192], [8.403, 4.808, 9.916], [5.037, 7.792, 7.917], [4.893, 3.812, 0.688], [9.294, 10.608, 2.719], [5.033, 2.322, 5.493], [6.197, 6.797, 0.234], [1.264, 9.833, 2.793], [9.469, 9.052, 9.631], [10.207, 4.059, 7.529], [0.382, 3.698, 0.231], [1.084, 8.373, 0.393], [5.02, 1.942, 8.717]], "Ca": [[3.986, 7.297, 2.47], [0.629, 6.523, 8.408], [2.291, 3.164, 8.786], [9.911, 8.957, 5.982], [5.589, 9.735, 10.256], [6.35, 7.351, 4.918], [7.583, 2.621, 7.159], [8.251, 6.625, 7.561], [9.628, 3.054, 2.998], [2.466, 2.624, 3.237], [3.663, 10.205, 4.671], [1.76, 9.68, 8.015], [1.487, 4.601, 5.387], [7.211, 0.357, 4.969], [7.785, 2.061, 0.006], [5.496, 4.947, 8.416], [3.098, 0.905, 0.244], [3.087, 6.368, 10.146], [9.145, 7.449, 2.252]], "N": [[6.406, 3.279, 1.724], [8.448, 0.1, 6.963], [1.433, 10.127, 0.985], [0.277, 6.177, 3.773], [3.765, 0.546, 8.82], [1.138, 7.687, 6.301], [3.77, 8.835, 6.906]], "O": [[3.518, 6.264, 7.897], [5.039, 0.573, 6.123], [3.203, 6.476, 5.006], [9.82, 2.431, 7.951], [1.449, 4.753, 10.118], [1.735, 8.116, 9.584], [4.56, 1.46, 3.837], [7.311, 6.285, 1.588], [6.097, 6.706, 7.009], [9.489, 0.887, 4.114], [6.014, 9.417, 7.972], [7.374, 6.245, 9.769], [9.428, 4.775, 6.134], [8.461, 4.89, 3.493], [4.846, 5.57, 0.596], [9.702, 8.199, 8.142], [3.728, 3.59, 5.093], [0.465, 0.31, 6.5], [7.897, 9.751, 9.862], [9.589, 0.838, 1.284], [4.466, 3.254, 9.816], [0.573, 2.794, 4.606], [10.472, 10.653, 9.321], [1.117, 4.335, 7.425], [7.298, 3.669, 9.178], [6.758, 2.477, 5.098], [5.524, 0.288, 1.474], [8.591, 7.279, 5.125], [9.373, 3.81, 0.271], [5.165, 2.945, 7.27], [0.709, 3.946, 1.937], [5.092, 7.559, 9.664], [9.619, 5.209, 8.719], [6.542, 1.09, 9.041], [10.396, 9.293, 3.132], [2.294, 8.599, 3.529], [5.598, 5.6, 3.672], [2.918, 5.052, 2.928], [3.854, 2.582, 1.489], [5.696, 8.318, 1.206], [1.769, 6.978, 1.314], [1.605, 0.437, 3.838], [10.092, 8.249, 0.284], [1.02, 2.041, 10.59], [7.734, 9.86, 2.85], [5.286, 9.003, 3.774]]}}, "run_times": ["melt and quench on the learned potential PET-MAD-S 1.6 (with VASP's single points, to correct its pressure), 6 runs (97 to 104 atoms): 6,125 to 9,465 s each on 4 vCPUs (AMD EPYC).", "r²SCAN+rVV10 relaxation in VASP, 6 runs (97 to 104 atoms): 218 to 1,112 s each on 16 vCPUs (AMD EPYC, Intel Xeon).", "r²SCAN response to a field in VASP, 4 runs (97 to 104 atoms): 605 to 4,109 s each on 16 vCPUs (AMD EPYC, Intel Xeon).", "r²SCAN+rVV10 force constants in VASP, 4 runs (97 to 104 atoms): 380 to 732 s each on 16 vCPUs (AMD EPYC, Intel Xeon).", "r²SCAN+rVV10 elastic constants in VASP, 6 runs (97 to 104 atoms): 780 to 1,647 s each on 16 vCPUs (AMD EPYC, Intel Xeon).", "HSE06 levels in VASP, 4 runs (97 to 104 atoms): 136 to 318 s each on 16 vCPUs (AMD EPYC, Intel Xeon).", "r²SCAN optical spectrum in VASP, 4 runs (97 to 104 atoms): 473 to 1,105 s each on 16 vCPUs (AMD EPYC, Intel Xeon)."]}